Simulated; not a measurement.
{"formula": "Mg2Pt3Si2", "space_group": "R3m", "property": "electric field gradients and quadrupole couplings", "method": {"name": "r²SCAN", "program": "dft", "known_error": "These runs use's own PAW data, which differ from the ground state's."}, "notes": ["The gradients are for atoms at rest. Vzz is the tensor's principal value of largest size. A coupling is the size of eQVzz/h, for the isotope's tabulated quadrupole moment Q (Stone, IAEA, INDC(NDS)-0833, 2021). A site's number counts its element's sites in the structure's order.", "Spin–orbit coupling is left out, which can move the gradients at and beside Pt. In our tests it moved some heavy elements' by next to nothing, and Bi's in Bi₂Se₃ by over half."], "structure": {"cell": {"a": 4.284, "c": 20.717}, "sites": [["Mg", "3a", 0, 0, 0], ["Mg", "3a", 0, 0, 0.4826], ["Pt", "3a", 0, 0, 0.1217], ["Pt", "3a", 0, 0, 0.6175], ["Pt", "3a", 0, 0, 0.8703], ["Si", "3a", 0, 0, 0.2454], ["Si", "3a", 0, 0, 0.7411]], "relaxed_in": "r²SCAN", "starting_structure": "a calculated one from the Open Quantum Materials Database"}, "values": {"sites": {"Mg1": {"Vzz_1e21_V_per_m2": -1.89, "asymmetry": 0.0, "isotope": "25Mg", "quadrupole_coupling_size_MHz": 9.08, "highest_NQR_line_MHz": 2.72}, "Mg2": {"Vzz_1e21_V_per_m2": 2.28, "asymmetry": 0.0, "isotope": "25Mg", "quadrupole_coupling_size_MHz": 10.9, "highest_NQR_line_MHz": 3.28}, "Pt1": {"Vzz_1e21_V_per_m2": 2.43, "asymmetry": 0.0, "Vzz_axis": "along c (along its bonds to Mg and Si)"}, "Pt2": {"Vzz_1e21_V_per_m2": -7.09, "asymmetry": 0.0, "Vzz_axis": "along c (along its bonds to Mg and Si)"}, "Pt3": {"Vzz_1e21_V_per_m2": 6.04, "asymmetry": 0.0, "Vzz_axis": "along c (along its bonds to Mg and Si)"}, "Si1": {"Vzz_1e21_V_per_m2": 0.97, "asymmetry": 0.0}, "Si2": {"Vzz_1e21_V_per_m2": -1.4, "asymmetry": 0.0}}}, "ground_state": {"method": "r²SCAN", "program": "dft", "energy_above_hull_meV_per_atom": 165, "magnetic_order": "none"}, "notes_on_the_results": {"notes": ["By Löwdin's projections in the DFT code, Pt1's d orbitals hold 9.21 electrons, and dxy + dx²−y² − (dxz + dyz)/2 − dz² is +0.10, with z along the axis of Vzz; Pt2's d orbitals hold 9.18 electrons, and dxy + dx²−y² − (dxz + dyz)/2 − dz² is −0.08, with z along the axis of Vzz; Pt3's d orbitals hold 9.17 electrons, and dxy + dx²−y² − (dxz + dyz)/2 − dz² is +0.01, with z along the axis of Vzz. These counts move charge from anions to cations, so they compare only between sites with like neighbours, and to about 0.03 electron. A positive imbalance makes Vzz more positive, but uneven p orbitals, which aren't counted, often outweigh it.", "The gradient at Pt1, Pt2 and Pt3 is what is left of large parts that cancel.", "At Mg1, Mg2, Si1 and Si2, a coarser mesh of k-points may change the gradient by up to a quarter, or by 0.04 × 10²¹ V/m² where it is small.", "We haven't compared a gradient at Pt1, Pt2 and Pt3 with measurement, so the known error doesn't cover it."]}, "run_times": {"this_property": ["r²SCAN single point with electric field gradients (7 atoms, 4,000 k-points): 93 s on 4 vCPUs (Intel Xeon).", "r²SCAN single point with electric field gradients on a coarser k-mesh as a check (7 atoms, 1,728 k-points): 62 s on 4 vCPUs (Intel Xeon).", "r²SCAN single point (7 atoms, 864 k-points): 33 s on 4 vCPUs (Intel Xeon).", "Together these used 13 vCPU-minutes."]}}